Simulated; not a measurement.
{"fragment": "HCOOH", "formula": "CH2O2", "covered_by": "CH2CHCH2*, 3 in the cell, or 2.9 a nm²", "face": "Ir(111)", "about": "Part of a network of reactions for the thermal atomic layer deposition of Ir on itself. The slab was cut from the crystal at rev-vdW-DF2's lattice (a = 3.859 Å), and is 11.1 Å thick, with its lowest 67% of atoms held. In rev-vdW-DF2's tests of this slab with Cl, CO and an adatom, a finer k-mesh than the energies' moved an energy of adsorption by up to 0.02 eV (1.0%), a wider cell (where the site was the same) by 0.05 eV (2.3%), and more held layers by 0.06 eV (2.9%), where the percentages are of those energies' mean size.", "method": "Plane-wave PAW DFT in our DFT code. rev-vdW-DF2 made the structures and vibrations, from starts that learned potentials proposed, and r²SCAN+rVV10, optB88-vdW and RPBE are single points on those structures. optB88-vdW is close kin to rev-vdW-DF2, so their agreement shows little. RPBE has no dispersion, so it binds large fragments too weakly, to the slab and to each other. A star marks what is adsorbed. Energies are electronic, with no zero-point energy unless they say so. PET-MAD ran with D3 dispersion. The slab is Ir96, with its lowest 64 atoms held, in a cell of 1.03 nm² by 27.5 Å, with a dipole correction. Its k-mesh is 2×2 shifted for structures and 3×3 shifted for energies, which are extrapolated from a Gaussian smearing of 0.2 eV. Each energy had a search for lower electronic states. rev-vdW-DF2's also tested for a magnet, and the other methods have spin only where it found one. In a bond or a structure the slab's atoms are marked (s) and the layer's (l), and z is from the slab's highest atom under the layer alone. Atoms count as bonded within 1.22 times the sum of their covalent radii plus 0.1 Å, and hollows of different stacking aren't told apart. Wavenumbers are with the slab held still, so by the reduced mass the stretch of a bond to one of its atoms is too low, by up to about half where that atom is much the lighter. The layer is held still too, so the stretch of a heavy atom's bond to one of its light atoms can be several times too low. The layer's copies are spectators, and whatever the equation names is added to them. Every structure has that same count, which stay whole on the slab but are arranged anew, and its energy is taken against the layer alone, as its own search arranged it, which needn't be the lowest way. What is added can squeeze the spectators into the rest of a small cell, which can cost more than on a wide face at this coverage. Only a metal atom that is added, bare or in a complex, may bond to spectators, and not if one of its ligands is their like. Any other bond to one counts as another species, and so as another step. Whether such a layer would form, or last at a process's temperature, isn't tested here.", "the_layer_alone_in_rev-vdW-DF2": {"copies_by_their_bonds": {"C to 1 Ir (×3)": 3}}, "known_errors": ["Against 9 binding energies of H, O and small molecules on Ru, Rh and Ir, derived from measurements, the mean absolute error was 0.33 eV (29% of the mean size) in rev-vdW-DF2, 0.49 (43%) in r²SCAN+rVV10, 0.33 (29%) in optB88-vdW and 0.29 (25%) in RPBE. In rev-vdW-DF2, all of them were too strong. RPBE's error is mostly that of NH₃ and two alkanes, which it binds too weakly or not at all. In rev-vdW-DF2, 7 differences between them of over 0.2 eV (0.61 on average) were 25% off, and 100% had the right sign. So rev-vdW-DF2 missed our pass mark (0.2 eV and 25%, with differences under 50% off and 85% right in sign). Trends between faces are barely tested. No measured case had a halogen, a precursor or a large ligand, or was on Mo or a compound.", "That check is of clean faces. Among spectators only two values were checked, water's binding among O on Ru and CO's barrier to burning among O on Rh (with 0.44 of a layer, against the measured 0.5), and the mean absolute error was 0.18 eV (20% of the mean size) in rev-vdW-DF2, 0.33 (37%) in r²SCAN+rVV10, 0.18 (21%) in optB88-vdW and 0.27 (30%) in RPBE. These are too few for a pass.", "A lower arrangement may exist. A fragment that is no step's reactant has seldom had such a start.", "Of 161 random states and tops on covered faces, a search twice as long from another seed found one lower by over 0.1 eV for 29 (18%), by 1.12 eV at most, and only a higher one for 25. It found one for 1 of the 2 that had none.", "In 14 random cases with no spin in the narrower cells, VASP's r²SCAN+rVV10 gave the saddles' heights over their two ends within 0.008 eV of this program's on average (1.0% of their mean size), and 0.04 eV at worst."], "search": "The learned potential PET-MAD relaxed 72 starts, and then 32 changes to the lowest. Some were set aside, as it broke up (3 starts). Another learned potential relaxed the lowest again. DFT relaxed 6 of the proposed structures. The given state is from one that was taken from the path of a step.", "reaction": "HCOOH(g) → HCOOH*", "its_energy_eV": {"covered": {"rev-vdW-DF2": -0.64, "r²SCAN+rVV10": -0.86, "optB88-vdW": -0.68, "RPBE": 0.35, "range": "1.21 eV, 191% of their mean size (0.22 eV without RPBE)", "signs": "differ, but only by RPBE's"}, "clean": {"rev-vdW-DF2": -0.74, "r²SCAN+rVV10": -0.96, "optB88-vdW": -0.75, "RPBE": -0.06}}, "rise_from_the_clean_face_eV": {"rev-vdW-DF2": 0.1, "r²SCAN+rVV10": 0.1, "optB88-vdW": 0.07, "RPBE": 0.4, "range": "0.33 eV, 197% of their mean size (0.03 eV without RPBE)", "signs": "agree"}, "in_rev-vdW-DF2": {"bonded": "O to 1 Ir", "bonded_on_the_clean_face": "O to 1 Ir", "bonds_to_the_slab_Å": {"O1–Ir(s)": [2.27]}, "own_bonds_Å": {"O1–C2": 1.24, "C2–H3": 1.1, "C2–O4": 1.31, "O4–H5": 1.04}, "bader_charge_e": -0.06, "bader_charges_e": {"O1": -1.12, "C2": 1.57, "H3": 0.08, "O4": -1.11, "H5": 0.52}, "work_function_eV": {"the_layer_alone": 4.14, "with_it": 3.89}, "wavenumbers_cm-1": "55 84 112 135 217 244 664 676 968 1163 1294 1356 1588 2528 2959", "to_the_nearest_spectators_Å": ["O1–H(l) 2.42", "O1–H(l) 2.97", "O4–H(l) 3.11"], "structure_Å": "O1 0.00 0.00 2.10; C2 0.78 0.44 2.95; H3 0.61 0.22 4.02; O4 1.84 1.17 2.76; H5 2.00 1.32 1.74; Ir(s) -0.02 0.20 -0.17; H(l) -2.24 -0.84 2.48; H(l) -0.01 -2.96 2.30; H(l) 0.43 3.93 2.52"}, "run_times": ["a search for a fragment's layers with the learned potential PET-MAD (152 atoms): 3,305 s on 16 vCPUs (AMD EPYC).", "anneals by molecular dynamics, and relaxations with a learned potential, and not DFT (120 atoms): 92 s on one shared H100.", "relaxations with a learned potential, and not DFT, 2 runs (120 to 125 atoms): 1 to 2 s each on one shared H100.", "rev-vdW-DF2 relaxation of a slab in our DFT code, 11 runs (120 to 125 atoms): 120 to 277 s each on 16 vCPUs (AMD EPYC, Intel Xeon).", "rev-vdW-DF2 single point on a slab in our DFT code, with a search for lower electronic states, 4 runs (120 to 125 atoms): 62 to 2,431 s each on 16 vCPUs (AMD EPYC, Intel Xeon).", "a search for a fragment's poses with the learned potential PET-MAD (101 atoms): 772 s on 16 vCPUs (AMD EPYC).", "a search for a fragment's poses among spectators with the learned potential PET-MAD (125 atoms): 786 s on 16 vCPUs (Intel Xeon).", "r²SCAN+rVV10 single point on a slab in our DFT code, with a search for lower electronic states, 2 runs (120 to 125 atoms): 332 to 359 s each on 16 vCPUs (AMD EPYC, Intel Xeon).", "optB88-vdW single point on a slab in our DFT code, with a search for lower electronic states, 2 runs (120 to 125 atoms): 81 to 247 s each on 16 vCPUs (AMD EPYC, Intel Xeon).", "RPBE single point on a slab in our DFT code, with a search for lower electronic states, 2 runs (120 to 125 atoms): 95 to 138 s each on 16 vCPUs (AMD EPYC, Intel Xeon).", "rev-vdW-DF2 force constants of an adsorbate by finite differences in our DFT code (125 atoms): 2,432 s on 16 vCPUs (Intel Xeon)."]}